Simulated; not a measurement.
{"formula": "RbYCoCl6", "space_group": "C2", "property": "band gap", "method": {"name": "HSE06, without phonons or spin–orbit coupling", "program": "dft", "known_error": "In our tests on 44 magnetic insulators of 3d metals, HSE06 missed the measured gap, mostly an edge of absorption, by 0.7 eV on average, and was usually too wide."}, "notes": ["The least direct gap is taken within one spin.", "HSE06's band edges were sought on its k-mesh, at points where the ground state's bands lie at or near their edges, and where its own levels pointed to a narrower gap. So a place that symmetry doesn't fix is usually taken from those bands, and is only rough.", "Excitations within a partly filled d shell can absorb light far below this gap.", "Coordinates of k are in the reciprocal axes of the conventional cell.", "The remaining notes are on the crystal's structure and ground state.", "The crystal's structure is within 0.1 Å of space group P312.", "r²SCAN+U+rVV10 can choose the wrong magnetic order, or give one to a crystal that really has none.", "With a U, an order of the d orbitals can distort a crystal far more than it really does."], "caution": "The crystal's structure or ground state is in some doubt; see the notes after the results.", "values": {"band_gap_eV": 4.6, "gap_type": "between opposite spins", "valence_top_at": "near k = (0, 0, 0.2)", "conduction_bottom_at": "zone-boundary point k = (0, 1, 0)", "least_direct_gap_eV": 4.67, "least_direct_gap_at": "zone-boundary point k = (0.5, 0.5, −0.5)", "sizes_of_the_largest_moments_within_atomic_spheres_μB": {"Co": 2.7}}, "structure": {"cell": {"a": 6.594, "b": 11.478, "c": 7.135, "beta": 90.09}, "sites": [["Rb", "2a", 0, 0, 0], ["Y", "2b", 0, 0.3338, 0.5], ["Co", "2b", 0, 0.6664, 0.5], ["Cl", "4c", 0.1248, 0.5097, 0.7071], ["Cl", "4c", 0.1688, 0.8106, 0.7032], ["Cl", "4c", 0.1988, 0.1798, 0.7038]], "relaxed_in": "r²SCAN+U+rVV10 (U = 2.3 eV on Co)", "starting_structure": "a calculated one from the Alexandria database"}, "ground_state": {"method": "r²SCAN+U+rVV10", "program": "dft", "energy_above_hull_meV_per_atom": 42, "band_gap_eV": 3.52, "magnetic_order": "ferromagnetic", "kind_of_order_is_decided_in_this_method": false}, "notes_on_the_results": {"notes": ["The valence top is in the majority spin, and the conduction bottom in the other.", "The remaining notes are on the crystal's structure and ground state.", "The crystal's relaxation began in space group P312 with 9 atoms in the primitive cell, and didn't keep that symmetry.", "The magnetic order is undecided, since the lowest states are too close to rank with confidence."]}, "run_times": {"this_property": ["HSE06 single point with band energies (9 atoms, 3×3×3 k-mesh, bands at 9 k-points, spin-polarised): 1.7 min on 16 vCPUs (Intel Xeon)."]}}